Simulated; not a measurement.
{"formula": "GeO2", "space_group": "C2/m", "property": "Bader charges", "method": {"name": "r²SCAN, with Bader's analysis of the density", "program": "our DFT code", "known_error": "In our tests on over 100 crystals, our DFT code's and VASP's mean charges of an element differed by 0.01 e in the median, and by about 0.3 e at most, in perchlorates, where our DFT code's match a calculation with all the electrons."}, "notes": ["A Bader charge is not an oxidation state: in a salt it's usually smaller, and in an alloy it also counts how the atoms share the space.", "Our own script averages the atoms' charges, and gives any maximum of the density on a bond between two like atoms of a non-metal or metalloid to those atoms.", "The remaining notes are on the crystal's structure and ground state.", "The gap in r²SCAN is typically 20 to 30% too narrow, by our tests."], "structure": {"cell": {"a": 13.656, "b": 2.869, "c": 4.493, "beta": 92.53}, "sites": [["Ge", "2a", 0, 0, 0], ["Ge", "4i", 0.3416, 0, 0.4743], ["O", "4i", 0.0974, 0, 0.3151], ["O", "4i", 0.2265, 0, 0.7136], ["O", "4i", 0.4368, 0, 0.1829]], "relaxed_in": "r²SCAN", "starting_structure": "a calculated one from the Open Quantum Materials Database"}, "values": {"mean_charges_e": {"Ge": 2.57, "O": -1.28}, "mean_basin_volumes_Å3": {"Ge": 6.1, "O": 11.6}}, "ground_state": {"method": "r²SCAN", "program": "our DFT code", "energy_above_hull_meV_per_atom": 46, "magnetic_order": "none"}, "notes_on_the_results": {"notes": ["The remaining notes are on the crystal's structure and ground state.", "The crystal lies 46 meV per atom above another structure of this formula, one from the Materials Project in space group P4_2/mnm."]}, "run_times": {"this_property": ["Our DFT code, r²SCAN single point with Bader charges (9 atoms, 450 k-points): 19 s on 4 vCPUs (AMD EPYC)."]}}